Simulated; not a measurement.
{"formula": "Er2MgGe2", "space_group": "P4/mbm", "property": "electric field gradients and quadrupole couplings", "method": {"name": "r²SCAN", "program": "our DFT code", "known_error": "In our tests on 74 crystals, 83 quadrupole couplings of various elements lay typically 10% from the measured ones, and within 25% four times in five, though small ones can be far off."}, "notes": ["The gradients are for atoms at rest. Vzz is the tensor's principal value of largest size. A coupling is the size of eQVzz/h, for the isotope's tabulated quadrupole moment Q (Stone, IAEA, INDC(NDS)-0833, 2021).", "In our tests on five metals of lanthanides with 4f in the core, each relaxed in both codes, our DFT code's and VASP's gradients at atoms other than the lanthanide and Pt differed by up to a quarter, and small ones and their asymmetries by more.", "Any hyperfine field from the 4f moments of Er is left out.", "The remaining notes are on the crystal's structure and ground state.", "Er is calculated as trivalent, with its 4f electrons held in the core, so their moment and levels are left out. Its PAW file is pslibrary's, regenerated with an added f projector that was set by agreement with VASP."], "caution": "Some of these results are doubtful; see the notes after them.", "values": {"sites": {"Er": {"Vzz_1e21_V_per_m2": null}, "Mg": {"Vzz_1e21_V_per_m2": -0.35, "asymmetry": 0.0, "Vzz_axis": "along c", "isotope": "25Mg", "quadrupole_coupling_size_MHz": 1.71, "highest_NQR_line_MHz": 0.512}, "Ge": {"Vzz_1e21_V_per_m2": 9.79, "asymmetry": 0.78, "isotope": "73Ge", "quadrupole_coupling_size_MHz": 46.4, "highest_NQR_line_MHz": 7.34}}}, "structure": {"cell": {"a": 7.178, "c": 4.188}, "sites": [["Er", "4g", 0.1775, 0.6775, 0], ["Mg", "2b", 0, 0, 0.5], ["Ge", "4h", 0.3763, 0.8763, 0.5]], "relaxed_in": "r²SCAN", "starting_structure": "a calculated one from the Materials Project"}, "ground_state": {"method": "r²SCAN", "program": "our DFT code", "energy_above_hull_meV_per_atom": 0, "magnetic_order_without_4f_moments": "none"}, "notes_on_the_results": {"notes": ["In 10²¹ V/m², Vzz comes out as +6.24 (asymmetry 0.92) at Er. That isn't given as a value, since the 4f electrons are frozen as a round shell, which leaves out their own gradient.", "At Ge, a coarser mesh of k-points may change the gradient by up to a quarter, or by 0.04 × 10²¹ V/m² where it is small.", "Where the asymmetry is near 1, Vzz's sign and axis say little."]}, "run_times": {"this_property": ["Our DFT code, r²SCAN single point with electric field gradients, 2 runs (10 atoms): 15 s (882 k-points) and 18 s (1,792 k-points) on 16 vCPUs (AMD EPYC)."]}}